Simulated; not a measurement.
{"formula": "AgAu9In2", "space_group": "P4/mmm", "property": "relaxed structure and formation energy", "method": {"name": "r²SCAN", "program": "dft", "known_error": "On alloys and other crystals with few anions or none in our tests, it missed measured formation enthalpies by 0.05 eV per atom and volumes by 1.5% on average. Its competing phases and elements may have used any of our builds. Put on one zero, their energies agreed within 0.13 meV per atom in nine of ten, but about one magnetic run in fifty ended in another state."}, "notes": ["A learned potential took the relaxation's first steps, and DFT finished it. No distortion of lower symmetry was looked for, except any that an order of spins or orbitals brings, so the crystal may be unstable against one.", "The values with spin–orbit coupling rest on a further run, with no atom moved. All the others leave it out.", "The hull is built from a list of measured and predicted phases of these elements, in the same method. Most of those were relaxed by a learned potential and then loosely by DFT, which in a few left the potential's cell as it was.", "In our tests the cohesive energies of 22 transition metals missed by 0.4 eV per atom on average, and a compound carries its elements' errors in proportion.", "The states at the Fermi level are averaged over about 0.1 eV.", "A label such as Au1 counts that element's sites, in the structure's order.", "The formation energy is relative to fcc Ag, fcc Au and tetragonal In.", "Our list of phases has no other structure of this formula, so none was compared."], "structure": {"cell": {"a": 4.171, "c": 12.465}, "sites": [["Ag", "1a", 0, 0, 0], ["Au", "1c", 0.5, 0.5, 0], ["Au", "2e", 0, 0.5, 0.5], ["Au", "2h", 0.5, 0.5, 0.3324], ["Au", "4i", 0, 0.5, 0.1635], ["In", "2g", 0, 0, 0.3292]], "relaxed_in": "r²SCAN", "before_relaxation": {"source": "a calculated one from the Alexandria database", "space_group": "P4/mmm", "cell": {"a": 4.227, "c": 12.494}, "sites": [["Ag", "1a", 0, 0, 0], ["Au", "1c", 0.5, 0.5, 0], ["Au", "2e", 0, 0.5, 0.5], ["Au", "2h", 0.5, 0.5, 0.3341], ["Au", "4i", 0, 0.5, 0.1637], ["In", "2g", 0, 0, 0.3292]]}}, "values": {"formation_energy_eV_per_atom": -0.098, "energy_above_hull_meV_per_atom": 16, "cohesive_energy_eV_per_atom": 3.3, "band_gap_eV": 0.0, "states_at_fermi_level_per_eV_per_atom": 0.28, "unenhanced_sommerfeld_coefficient_mJ_per_K2_per_mol_of_atoms": 0.66, "density_g_per_cm3": 16.16, "volume_Å3_per_atom": 18.07, "magnetic_order": "none", "formation_energy_with_spin_orbit_eV_per_atom": -0.096, "band_gap_with_spin_orbit_eV": 0.0, "states_at_fermi_level_with_spin_orbit_per_eV_per_atom": 0.29, "dimensions_of_bonding": 3, "is_polar": false, "nearest_neighbours_Å": {"Ag–Au": 2.92, "Au–Au": 2.92, "Au–In": 2.93}, "neighbours": {"Ag": "12 Au (8 at 2.92 and 4 at 2.95 Å) [cuboctahedron]", "Au1": "8 Au at 2.92 Å and 4 Ag at 2.95 Å [cuboctahedron]", "Au2": "8 Au at 2.95 Å and 4 In at 2.98 Å [cuboctahedron]", "Au3": "4 In at 2.95 Å and 8 Au (4 at 2.95 and 4 at 2.96 Å) [cuboctahedron]", "Au4": "2 Ag at 2.92 Å, 8 Au (2 at 2.92, 4 at 2.95 and 2 at 2.96 Å) and 2 In at 2.93 Å [cuboctahedron]", "In": "12 Au (4 at 2.93, 4 at 2.95 and 4 at 2.98 Å) [cuboctahedron]"}, "lowest_mixture_of_other_formulas": [{"formula": "Au10In3", "space_group": "P6_3/m", "share_of_atoms": 0.619, "formation_energy_eV_per_atom": -0.131, "structure_is_from": "the Materials Project"}, {"formula": "AgAu3", "space_group": "Pm-3m", "share_of_atoms": 0.333, "formation_energy_eV_per_atom": -0.06, "structure_is_from": "the Materials Project"}, {"formula": "AuIn", "space_group": "Cmcm", "share_of_atoms": 0.048, "formation_energy_eV_per_atom": -0.28, "structure_is_from": "our own calculations"}], "energy_above_that_mixture_meV_per_atom": 16}, "notes_on_the_results": {"notes": ["The relaxed crystal is itself among the listed phases, one from Alexandria.", "No lower state came from starting with parallel spins."]}, "run_times": {"relaxation_and_ground_state": ["The learned potential PET-MAD, first guess at the structure, which DFT may not use (12 atoms): 9 s on 4 vCPUs (Intel Xeon).", "r²SCAN single point, 5 runs (12 atoms): from 15 s (144 k-points, light settings) to 40 s (144 k-points, spin-polarised, light settings) on 4 vCPUs (Intel Xeon), summing to 2.5 min.", "r²SCAN relaxation (12 atoms, 243 k-points, 5 steps): 13 s on 16 vCPUs (Intel Xeon).", "r²SCAN single point with band energies (12 atoms, 196 k-points, bands at 121 k-points): 14 s on 16 vCPUs (Intel Xeon).", "r²SCAN single point with density of states (12 atoms, 147 k-points, 1,176-point k-mesh for the density of states): 8 s on 16 vCPUs (AMD EPYC).", "r²SCAN+SOC single point with density of states (12 atoms, 147 k-points, 1,176-point k-mesh for the density of states): 60 s on 16 vCPUs (Intel Xeon).", "Together these used 36 vCPU-minutes."]}}